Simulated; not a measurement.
{"formula": "RuIn3", "space_group": "P4_2/mnm", "property": "Pockels effect", "method": {"name": "the symmetry of the structure as r²SCAN relaxed it, within 0.03 Å", "program": "dft", "known_error": "It is exact for that structure, but the relaxation can lose a weak distortion, and can't find one that the starting structure's symmetry forbids."}, "notes": ["The remaining notes are on the crystal's structure and ground state.", "In an intermetallic compound, boride, carbide or silicide of a transition metal, the gap in r²SCAN can be too wide as well as too narrow."], "values": {"largest_r_pm_per_V": 0.0, "largest_n3r_pm_per_V": 0.0, "largest_n3r_over_the_permittivity_along_the_field_pm_per_V": 0.0}, "structure": {"cell": {"a": 7.022, "c": 7.297}, "sites": [["Ru", "4f", 0.156, 0.156, 0], ["In", "4c", 0, 0.5, 0], ["In", "8j", 0.3448, 0.3448, 0.2636]], "relaxed_in": "r²SCAN", "starting_structure": "a calculated one from the Materials Project"}, "ground_state": {"method": "r²SCAN", "program": "dft", "energy_above_hull_meV_per_atom": 0, "magnetic_order": "none"}, "notes_on_the_results": {"notes": ["It is zero, since the crystal has an inversion centre.", "The remaining notes are on the crystal's structure and ground state.", "The crystal's relaxation began in space group P-4n2 with 16 atoms in the primitive cell, and ended within 0.03 Å of the higher symmetry of space group P4_2/mnm."]}}